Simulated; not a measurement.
{"formula": "NiCd", "space_group": "Fd-3m", "property": "orbital make-up of the electronic states", "method": {"name": "r²SCAN, with Löwdin's projections of the states", "program": "our DFT code", "known_error": "In our tests on 61 crystals, our DFT code and VASP agreed within 0.05 eV on a centre and 1 point on a share nine times in ten, but another choice of orbitals often changes a share by 10 to 60% of itself, and typically moves a centre by 0.1 eV, or by 0.3 for an early metal's d and 0.7 for a metal's p."}, "notes": ["Our DFT code projects the states on free atoms' orbitals, made orthogonal by Löwdin's method, and our own script averages over energy, so counts and shares are approximate.", "A shell's centre is the mean energy of the middle 80% of its filled states, over all its element's atoms, and its marks are the means around their 10% and 90% points. Its count includes its share of the bonds, so a formally empty shell has one too.", "In our tests against measurement (in arXiv:1505.05245 and arXiv:2007.11150), r²SCAN put the d states of Zn and Cd 1.6 to 3.2 eV too high.", "Energies are from the Fermi level, and states are counted down to −12 eV, or −17 for Cd 4d. A shell may have gaps between its marks, so its centre is a mean and needn't be a level. Weight in a distant band can pull a mark far out, and the centre too.", "Densities of states are of both spins, and are converged to about 5%, except beside narrow peaks and in dips. Those at the Fermi level are averaged over about 0.1 eV, so beside a steep edge they take in its tail.", "The rest of the states lies in shells that aren't named, such as most elements' outer s, or in no orbital, as between the atoms. Most metals' empty p shells aren't projected on, so their neighbours' counts and shares take in part of that weight.", "The remaining notes are on the crystal's structure and ground state.", "r²SCAN can give a metal moments that are too large, or that the real one lacks, and can choose the wrong order."], "caution": "The crystal's structure or ground state is in some doubt; see the notes after the results.", "values": {"filled_shells": {"Ni 3d": {"electrons_per_atom": 8.9, "centre_eV": -2.0, "lower_mark_eV": -3.7, "upper_mark_eV": -0.8}, "Cd 4d": {"electrons_per_atom": 10.0, "centre_eV": -9.34, "lower_mark_eV": -10.0, "upper_mark_eV": -8.8}}, "states_at_the_fermi_level_per_eV_per_atom": 0.6, "mean_states_per_eV_per_atom_in_ranges_from_the_fermi_level": {"−1.5 to 0 eV": 1.26, "−0.3 to 0 eV": 0.49, "0 to 0.3 eV": 0.74, "0 to 1.5 eV": 0.45}, "shares_at_the_fermi_level_percent": {"Ni 3d": 67, "Cd 4d": 1, "the rest": 32}, "states_at_the_fermi_level_per_eV_per_atom_of_its_element": {"Ni 3d": 0.8, "Cd 4d": 0.007}}, "structure": {"origin_choice": 2, "cell": {"a": 11.349}, "sites": [["Ni", "16c", 0, 0, 0], ["Ni", "32e", 0.202, 0.202, 0.202], ["Cd", "48f", 0.4268, 0.125, 0.125]], "relaxed_in": "r²SCAN", "starting_structure": "a measured one from the Crystallography Open Database"}, "ground_state": {"method": "r²SCAN", "program": "our DFT code", "energy_above_hull_meV_per_atom": 15, "magnetic_order": "ferromagnetic"}, "notes_on_the_results": {"notes": ["Within 1.5 eV of the Fermi level the density of states, per eV and atom and averaged over about 0.1 eV, is highest (2.27) at −1.25 eV. It stays above half of that from −2.38 to −0.68 eV, which reaches beyond those 1.5 eV. Within 1.5 eV of the Fermi level it is lowest (0.26) at +1.40 eV.", "The remaining notes are on the crystal's structure and ground state.", "Learned potentials relaxed some other structures of this formula and put them higher, and DFT didn't calculate them, so one may still be lower."]}, "run_times": {"this_property": ["Our DFT code, r²SCAN single point with density of states (24 atoms, 6×6×6 k-mesh, 10×10×10 k-mesh for the density of states, spin-polarised): 86 s on 16 vCPUs (AMD EPYC)."]}}